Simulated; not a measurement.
{"formula": "La4BiAs2P", "space_group": "P2/m", "property": "band gap", "method": {"name": "HSE06, without phonons or spin–orbit coupling, but for the values that name the coupling", "program": "dft", "known_error": "In our tests HSE06 closed several narrow gaps, of up to 0.3 eV, and an optical one of 0.75 eV. A zero can also be false where the real crystal has a lower symmetry."}, "caution": "The crystal's structure or ground state is in some doubt; see the notes after the results.", "structure": {"cell": {"a": 7.662, "b": 4.418, "c": 7.68, "beta": 109.41}, "sites": [["La", "2m", 0.2524, 0, 0.7407], ["La", "2n", 0.2602, 0.5, 0.2641], ["Bi", "1a", 0, 0, 0], ["As", "1e", 0.5, 0.5, 0], ["As", "1g", 0.5, 0, 0.5], ["P", "1f", 0, 0.5, 0.5]], "relaxed_in": "r²SCAN+rVV10", "starting_structure": "a calculated one from the Alexandria database"}, "values": {"band_gap_eV": 0.0, "band_gap_with_spin_orbit_eV": 0.0}, "ground_state": {"method": "r²SCAN+rVV10", "program": "dft", "energy_above_hull_meV_per_atom": 47, "band_gap_eV": 0.0, "band_gap_with_spin_orbit_eV": 0.0, "magnetic_order": "none"}, "notes_on_the_results": {"notes": ["The valence and conduction bands overlap, by at least 0.21 eV.", "When HSE06 is made self-consistent with spin–orbit coupling, any gap is still under 0.05 eV.", "The remaining notes are on the crystal's structure and ground state.", "The ground state's bands, in r²SCAN+rVV10, touch or overlap only slightly, and that functional can close a real gap.", "Spin–orbit coupling takes the ground state's density of states at the Fermi level from 0.04 to 0.07 per eV per atom."]}, "run_times": {"this_property": ["HSE06 single point with band energies (8 atoms, 54 k-points, bands at 3 k-points): 23 s on 16 vCPUs (AMD EPYC).", "HSE06+SOC single point with band energies (8 atoms, 54 k-points, bands at 1 k-point): 2.6 min on 16 vCPUs (AMD EPYC).", "Together these used 48 vCPU-minutes."]}}